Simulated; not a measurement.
{"formula": "CeNi4Cd", "space_group": "F-43m", "property": "a calculation that gave no result", "of": {"calculation": "the spins' linear response", "settings": {"transition": "Curie", "functional": "r2SCAN"}}, "method": {"name": "the spins' linear response, for the crystal as relaxed in r²SCAN", "program": "dft"}, "notes": ["The remaining notes are on the crystal's structure and ground state.", "r²SCAN leaves the 4f electron of trivalent Ce at the Fermi level, which can make an insulator a metal. A partly filled 4f shell has several states in r²SCAN, and a calculation can end in one that is up to 0.1 eV per atom above the lowest."], "caution": "The crystal's structure or ground state is in some doubt; see the notes after the results.", "structure": {"cell": {"a": 7.007}, "sites": [["Ce", "4a", 0, 0, 0], ["Ni", "16e", 0.6238, 0.6238, 0.6238], ["Cd", "4c", 0.25, 0.25, 0.25]], "relaxed_in": "r²SCAN", "starting_structure": "a measured one from the Crystallography Open Database"}, "ground_state": {"method": "r²SCAN", "program": "dft", "energy_above_hull_meV_per_atom": 0, "magnetic_order": "ferrimagnetic", "kind_of_order_is_decided_in_this_method": false}, "notes_on_the_results": {"notes": ["The calculation in r²SCAN gave no ordering temperature. On the response's finer mesh some of its spins lose over half of their moment, which makes it another magnetic state, so there are no values.", "The remaining notes are on the crystal's structure and ground state.", "DFT often gives a metal weak moments that the real one lacks, so this one's may not be real."]}, "run_times": {"this_calculation": ["r²SCAN single point (6 atoms, 6×6×6 k-mesh, spin-polarised, light settings): 18 s on 4 vCPUs (AMD EPYC).", "r²SCAN single point with exchange couplings (6 atoms, 1,024 k-points, spin-polarised): 9.1 min on 16 vCPUs (AMD EPYC).", "Together these used 2.4 vCPU-hours."]}}